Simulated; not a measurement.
{"formula": "RbTl2IrBr6", "space_group": "Pmmn", "property": "relaxed structure and formation energy", "method": {"name": "r²SCAN+rVV10", "program": "our DFT code"}, "notes": ["A learned potential took the relaxation's first steps, and DFT finished it. No distortion of lower symmetry was looked for, except any that an order of spins or orbitals brings, so the crystal may be unstable against one.", "The values with spin–orbit coupling rest on a further run, with no atom moved. All the others leave it out. In our tests on six compounds, our DFT code and VASP differed by 0.01 eV per atom on average in the coupling's effect on the formation energy.", "The hull is built from a list of measured and predicted phases of these elements, in the same method. Most of those were relaxed by a learned potential and then loosely by DFT, which in a few left the potential's cell as it was.", "In our tests the cohesive energies of 22 transition metals missed by 0.4 eV per atom on average, and a compound carries its elements' errors in proportion.", "Without spin–orbit coupling, which lowers free atoms of Tl, Pb, Bi and Po, the cohesive energy is too high.", "A label such as Br1 counts that element's sites, in the structure's order.", "The formation energy is relative to bcc Rb, hcp Tl, fcc Ir and solid Br₂.", "Our list of phases has no other structure of this formula, so none was compared.", "In our tests on compounds of Rh, Ir, Pd, Pt or Au with oxygen or a halogen, the gap in r²SCAN+rVV10 was typically 30 to 50% narrower than HSE06's, which may itself be too wide.", "With spin–orbit coupling a gap in r²SCAN+rVV10 is usually too narrow, so it needn't be nearer the real one than the gap without."], "values": {"formation_energy_eV_per_atom": -0.874, "energy_above_hull_meV_per_atom": 67, "cohesive_energy_eV_per_atom": 3.08, "band_gap_eV": 1.83, "gap_is_direct": false, "least_direct_gap_eV": 1.87, "density_g_per_cm3": 5.33, "volume_Å3_per_atom": 36.32, "magnetic_order": "none", "formation_energy_with_spin_orbit_eV_per_atom": -0.839, "band_gap_with_spin_orbit_eV": 1.6, "least_direct_gap_with_spin_orbit_eV": 1.63, "dimensions_of_bonding": 3, "is_polar": false, "nearest_neighbours_Å": {"Ir–Br": 2.48, "Tl–Br": 3.25, "Rb–Br": 3.28}, "neighbours": {"Rb": "6 Br (2 at 3.28, 2 at 3.30 and 2 at 3.45 Å)", "Tl": "7 Br at 3.25 to 3.64 Å [2 more Br at 3.98 Å]", "Ir": "6 Br (2 at 2.48, 2 at 2.49 and 2 at 2.50 Å) [IrBr₆ octahedron]", "Br1": "1 Ir at 2.49 Å, 3 Tl (1 at 3.25 and 2 at 3.64 Å) and 1 Rb at 3.30 Å", "Br2": "1 Ir at 2.48 Å, 1 Rb at 3.28 Å and 2 Tl at 3.44 Å", "Br3": "1 Ir at 2.50 Å, 2 Tl at 3.31 Å and 1 Rb at 3.45 Å"}, "lowest_mixture_of_other_formulas": [{"formula": "Rb3Ir2Br9", "space_group": "P6_3/mmc", "share_of_atoms": 0.467, "formation_energy_eV_per_atom": -1.089, "structure_is_by_analogy": true}, {"formula": "TlBr", "space_group": "Pm-3m", "share_of_atoms": 0.4, "formation_energy_eV_per_atom": -0.954, "structure_is_from": "the Materials Project"}, {"formula": "IrBr3", "space_group": "C2/m", "share_of_atoms": 0.133, "formation_energy_eV_per_atom": -0.386, "structure_is_from": "the Materials Project"}], "energy_above_that_mixture_meV_per_atom": 67}, "structure": {"origin_choice": 2, "cell": {"a": 7.246, "b": 10.982, "c": 9.128}, "sites": [["Rb", "2a", 0.25, 0.25, 0.1686], ["Tl", "4e", 0.25, 0.0502, 0.6641], ["Ir", "2b", 0.25, 0.75, 0.3187], ["Br", "4e", 0.25, 0.5236, 0.3193], ["Br", "4f", 0.506, 0.25, 0.8719], ["Br", "4f", 0.5078, 0.25, 0.4864]], "relaxed_in": "r²SCAN+rVV10", "before_relaxation": {"source": "a calculated one from the Alexandria database", "space_group": "Pmmn", "origin_choice": 2, "cell": {"a": 7.432, "b": 11.302, "c": 9.335}, "sites": [["Rb", "2a", 0.25, 0.25, 0.1677], ["Tl", "4e", 0.25, 0.0581, 0.6617], ["Ir", "2b", 0.25, 0.75, 0.3184], ["Br", "4e", 0.25, 0.5275, 0.3193], ["Br", "4f", 0.5079, 0.25, 0.8685], ["Br", "4f", 0.5108, 0.25, 0.4902]]}}, "notes_on_the_results": {"notes": ["Through its 7 Br, Tl shares faces with 1 Tl and 2 Ir, edges with 2 Tl, and corners with 2 Tl and 1 Ir. Through its 6 Br, Ir shares faces with 4 Tl, and corners with 2 Tl. That count leaves out Rb.", "No moments survive from a start with parallel spins.", "The band gap is indirect, from a point near k = (0.39, 0, 0) to the zone-boundary point k = (0.5, 0, 0.5). The least direct gap lies at a point near k = (0.46, 0, 0.5). Here k is in the reciprocal axes of the conventional cell."], "on_the_method": {"known_error": "On compounds with a large volume per atom in our tests, it missed measured formation enthalpies by 0.06 eV per atom and volumes by 1.7% on average. Its competing phases and elements may have used any of our builds. Put on one zero, their energies agreed within 0.13 meV per atom in nine of ten, but about one magnetic run in fifty ended in another state."}}, "run_times": {"relaxation_and_ground_state": ["The learned potential PET-MAD, first guess at the structure, which DFT may not use (20 atoms): 10 s on 4 vCPUs (AMD EPYC).", "Our DFT code, r²SCAN+rVV10 single point (20 atoms, 18 k-points, spin-polarised): 14 s on 16 vCPUs (Intel Xeon).", "Our DFT code, r²SCAN+rVV10 single point (20 atoms, 12 k-points): 13 s on 4 vCPUs (Intel Xeon).", "Our DFT code, r²SCAN+rVV10 relaxation, 2 runs (20 atoms): 13 s (18 k-points, 6 steps) and 59 s (60 k-points, 2 steps) on 16 vCPUs (Intel Xeon).", "Our DFT code, r²SCAN+rVV10 single point with band energies, 5 runs (20 atoms, 16 k-points): from 8 s (bands at 7 k-points) to 16 s (bands at 24 k-points) on 16 vCPUs (Intel Xeon), summing to 63 s.", "Our DFT code, r²SCAN+rVV10+SOC single point with band energies, 2 runs (20 atoms, 12 k-points): 32 s (bands at 13 k-points) and 36 s (with a search for the band edges over many further k-points) on 16 vCPUs (Intel Xeon).", "Together these used 59 vCPU-minutes."]}}